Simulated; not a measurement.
{"step": "cyclo[CH(SiCl2)CHCHCHCH]* → cyclo[CH(SiCl)CHCHCHCH]* + Cl*", "face": "CsCl-type RuSi(110)", "about": "Part of a network of reactions for the thermal atomic layer deposition of RuSi on itself. The slab was cut from the crystal at rev-vdW-DF2's lattice (a = 2.931 Å), and is 6.3 Å thick, with its lowest 50% of atoms held and Ru and Si outermost. In rev-vdW-DF2 it had the lowest surface energy of 8 endings of 5 low-index faces that aren't polar, each in its smallest cell, at chemical potentials midway between those of the film's equilibria with its two neighbouring solids. In rev-vdW-DF2's tests of this slab with Cl, CO and an adatom, a finer k-mesh than the energies' moved an energy of adsorption by up to 0.03 eV (1.5%), a wider cell (where the site was the same) by 0.02 eV (1.1%), and more held layers by 0.04 eV (2.2%), where the percentages are of those energies' mean size. The film is taken to be this form of the crystal, though it may grow in another, or be amorphous.", "method": "Plane-wave PAW DFT in our DFT code. rev-vdW-DF2 made the structures and vibrations, from starts that learned potentials proposed, and r²SCAN+rVV10, optB88-vdW and RPBE are single points on those structures. optB88-vdW is close kin to rev-vdW-DF2, so their agreement shows little, and RPBE has no dispersion, so it binds large fragments too weakly. A star marks what is adsorbed. Each fragment is alone in its cell on a clean face, where a film that grows is crowded and rough. Energies are electronic, with no zero-point energy unless they say so. The slab is Ru32Si32, with its lowest 32 atoms held, in a cell of 0.97 nm² by 22.5 Å, with a dipole correction. Its k-mesh is 2×2 shifted for structures and 3×3 for energies, which are extrapolated from a Gaussian smearing of 0.2 eV. Each energy had a search for lower electronic states. rev-vdW-DF2's also tested for a magnet, and the other methods have spin only where it found one. Wavenumbers are with the slab held still, so by the reduced mass the stretch of a bond to one of its atoms is too low, by up to about half where that atom is much the lighter. Reactants and products are each at their lowest found, and apart, from runs that aren't among those timed here. Atoms count as bonded within 1.22 times the sum of their covalent radii plus 0.1 Å, and hollows of different stacking aren't told apart.", "search": "The learned potential PET-MAD began 18 scans and 40 guesses with the bonds half made, and refined the lowest, which it also tried at 24 other places. Another learned potential climbed from 32 copies of the lowest tops. DFT tried 2 of the lowest paths, and a lower one may exist. Moves between sites and conformers are taken to be faster than the step. One calculator jumped between all these structures, which is the likely cause of any warning on its trajectory's energy.", "known_errors": ["Against 15 barriers of small molecules on Ru, Rh, Ir and NiAl, derived from measurements (three are those of functionals that match molecular beams, one of them RPBE), the mean absolute error was 0.41 eV (46% of the mean size) in rev-vdW-DF2, 0.50 (55%) in r²SCAN+rVV10, 0.35 (39%) in optB88-vdW and 0.16 (18%) in RPBE. On average rev-vdW-DF2 put the 7 from the gas 0.56 eV (77%) too low, the 5 splittings on the surface 0.29 eV (31%) too low and the 3 recombinations 0.28 eV (22%) too high. In rev-vdW-DF2, 29 differences between them of over 0.2 eV (0.87 on average) were 58% off, and 86% had the right sign. So rev-vdW-DF2 missed our pass mark (0.2 eV and 25%, with differences under 50% off and 85% right in sign). RPBE met it. Trends between faces are barely tested. No measured case had a halogen, a precursor or a large ligand, or was on Mo or a silicide.", "A random 162 steps were searched again on PET-MAD alone, about three times as hard and from another seed. In rev-vdW-DF2 its top was over 0.1 eV lower (about 14% of a typical barrier) in 24, and that much higher in 11. Only 10 of the lower ones were converged saddles that lead to the products, and those were at most 0.5 eV lower.", "As a test of the program alone, VASP made r²SCAN+rVV10 single points on the same structures for 1099 steps of smaller fragments without spin. Its barriers differed from our DFT code's by a mean 0.004 eV (0.6% of their mean size), and by at most 0.03."], "outcome": "The top is a saddle that was converged on DFT's forces, with a negative curvature along its mode. DFT relaxations from its two sides gave the structures before and after it. Those could stop at 0.05 eV/Å, so either may be a shelf and no true minimum.", "top_above_the_reactants_eV": {"rev-vdW-DF2": 0.62, "r²SCAN+rVV10": 0.72, "optB88-vdW": 0.67, "RPBE": 0.69, "range": "0.10 eV, 15% of their mean size (0.10 eV without RPBE)"}, "reaction_energy_eV": {"rev-vdW-DF2": 0.32, "r²SCAN+rVV10": 0.37, "optB88-vdW": 0.39, "RPBE": 0.29, "range": "0.10 eV, 29% of their mean size (0.07 eV without RPBE)", "signs": "agree"}, "rates": {"about": "By transition-state theory, at kT/h over the highest in free energy of the top and the two sides, with no tunnelling, diffusion or count of equivalent paths. Where two fragments meet, a constant is per site, and is to be multiplied by both coverages. The adsorbate's atoms vibrate harmonically on a rigid slab, with imaginary modes and those under 50 cm⁻¹ raised to that, which understates the entropy of what is loosely bound.", "°C": [200, 300, 400], "forward": {"rev-vdW-DF2_zero_point_change_to_the_top_eV": -0.02, "rev-vdW-DF2_prefactor_over_the_top_at_300_°C_per_s": "3.8e+12", "log10_rate_constant_per_s": {"rev-vdW-DF2": [6.1, 7.3, 8.1], "r²SCAN+rVV10": [5.1, 6.4, 7.4], "optB88-vdW": [5.6, 6.9, 7.7], "RPBE": [5.4, 6.7, 7.6], "range": [1.0, 0.9, 0.7], "range_without_RPBE": [1.0, 0.9, 0.7]}}, "backward": {"rev-vdW-DF2_zero_point_change_to_the_top_eV": 0.0, "rev-vdW-DF2_prefactor_over_the_top_at_300_°C_per_s": "9.8e+11", "log10_rate_constant_per_s": {"rev-vdW-DF2": [8.7, 9.3, 9.7], "r²SCAN+rVV10": [8.3, 8.9, 9.4], "optB88-vdW": [9.0, 9.5, 9.9], "RPBE": [7.7, 8.5, 9.0], "range": [1.3, 1.0, 0.9], "range_without_RPBE": [0.7, 0.6, 0.5]}}}, "in_rev-vdW-DF2": {"apart": {"cyclo[CH(SiCl2)CHCHCHCH]*": "Cl to 1 Ru; Si to 1 Ru and 1 Si; C to 1 Ru (×4)", "Cl*": "Cl to 2 Ru", "cyclo[CH(SiCl)CHCHCHCH]*": "Si to 2 Ru and 1 Si; C to 1 Ru (×4)"}, "along_the_path": {"before": {"eV_against_the_top_on_the_structures_mesh": -0.65, "parting_Cl1–Si2_Å": 2.2, "bonded": "Cl to 1 Ru; Si to 1 Ru and 1 Si; C to 1 Ru (×4)"}, "top": {"eV_against_the_top_on_the_structures_mesh": 0.0, "parting_Cl1–Si2_Å": 2.88, "bonded": "Cl to 1 Ru; Si to 2 Ru and 1 Si; C to 1 Ru (×4)"}, "after": {"eV_against_the_top_on_the_structures_mesh": -0.08, "parting_Cl1–Si2_Å": 3.47, "bonded": "Cl to 2 Ru; Si to 2 Ru and 1 Si; C to 1 Ru (×4)"}}, "at_the_top": {"bonds_to_the_slab_Å": {"Cl1–Ru(s)": [2.48], "Si2–Ru(s)": [2.36, 2.54], "Si2–Si(s)": [2.61], "C6–Ru(s)": [2.37], "C8–Ru(s)": [2.27], "C10–Ru(s)": [2.29], "C12–Ru(s)": [2.35]}, "own_bonds_Å": {"Si2–Cl3": 2.09, "Si2–C4": 1.96, "C4–C6": 1.52, "C6–C8": 1.42, "C8–C10": 1.49, "C4–C12": 1.52, "C10–C12": 1.42}, "bader_charge_e": -0.37, "bader_charges_e": {"Cl1": -0.51, "Si2": 1.62, "Cl3": -0.74, "C4": -0.6, "C6": -0.11, "C8": -0.12, "C10": -0.12, "C12": -0.12}, "work_function_eV": {"clean": 5.14, "with_it": 4.74}, "d_band_centre_of_the_bonded_atoms_when_clean_eV": -1.33, "largest_move_of_a_slab_atom_Å": 0.23, "wavenumbers_cm-1": "67i 67 81 106 136 146 161 218 227 235 261 323 363 401 510 573 659 743 769 795 804 875 913 920 961 965 1039 1051 1057 1145 1224 1299 1325 1378 2874 3084 3090 3099 3111", "structure_Å": "Cl1 0.00 0.00 2.30; Si2 -2.01 -2.02 1.86; Cl3 -1.22 -2.93 3.56; C4 -3.41 -0.83 2.54; H5 -3.27 -0.91 3.64; C6 -3.41 0.66 2.23; H7 -2.60 1.29 2.58; C8 -4.76 1.11 2.16; H9 -5.09 2.08 2.52; C10 -5.65 -0.08 2.16; H11 -6.68 -0.03 2.51; C12 -4.84 -1.24 2.24; H13 -5.23 -2.19 2.62; Ru(s) -0.57 -0.93 0.07; Si(s) -3.15 -0.93 -0.23; Ru(s) -2.29 -3.31 -0.10; Ru(s) -3.98 1.38 0.04; Ru(s) -5.62 -0.95 0.04"}}, "run_times": ["a search for a fragment's poses with the learned potential PET-MAD (77 atoms): 902 s on 16 vCPUs (Intel Xeon).", "a search for a step's saddles with the learned potential PET-MAD (77 atoms): 910 s on 16 vCPUs (AMD EPYC).", "rev-vdW-DF2 search for a saddle and its ends in our DFT code, with the learned potential PET-MAD choosing the steps (77 atoms): 925 s on 16 vCPUs (Intel Xeon).", "rev-vdW-DF2 relaxation of a slab in our DFT code (64 atoms): 22 s on 16 vCPUs (AMD EPYC).", "rev-vdW-DF2 single point on a slab in our DFT code, with a search for lower electronic states, 3 runs (64 to 77 atoms): 13 to 176 s each on 16 vCPUs (AMD EPYC).", "r²SCAN+rVV10 single point on a slab in our DFT code, with a search for lower electronic states, 2 runs (64 to 77 atoms): 57 to 240 s each on 16 vCPUs (AMD EPYC, Intel Xeon).", "optB88-vdW single point on a slab in our DFT code, with a search for lower electronic states, 2 runs (64 to 77 atoms): 25 to 34 s each on 16 vCPUs (AMD EPYC).", "RPBE single point on a slab in our DFT code, with a search for lower electronic states, 2 runs (64 to 77 atoms): 15 to 28 s each on 16 vCPUs (AMD EPYC).", "searches for saddles and their ends with a learned potential, and not DFT (77 atoms): 23 s on one shared H100.", "rev-vdW-DF2 force constants of an adsorbate by finite differences in our DFT code, 3 runs (77 atoms): 267 to 1,063 s each on 16 vCPUs (AMD EPYC, Intel Xeon)."]}